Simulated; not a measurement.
{"formula": "RbYCdCl6", "space_group": "P-31c", "property": "spin–orbit splittings at the band edges", "method": {"name": "r²SCAN with spin–orbit coupling", "program": "dft", "known_error": "In our tests on 11 semiconductors with no atom heavier than tellurium, r²SCAN's split-off energies were typically 5% under the measured ones (in Carrier and Wei, arXiv:cond-mat/0403409), while its gaps are usually too narrow, and its spin splittings have had only one test against measurement (Sakano et al., arXiv:1205.3005)."}, "notes": ["The bands, and so the gap, were made self-consistent with spin–orbit coupling, with no atom moved.", "The crystal has an inversion, which with time reversal keeps every level twofold, so no band's spins are split.", "The remaining notes are on the crystal's structure and ground state.", "The gap of a halide in r²SCAN+rVV10 is typically 25 to 35% too narrow, by our tests."], "structure": {"cell": {"a": 6.864, "c": 13.908}, "sites": [["Rb", "2b", 0, 0, 0], ["Y", "2c", "1/3", "2/3", 0.25], ["Cd", "2d", "2/3", "1/3", 0.25], ["Cl", "12i", -0.001, 0.375, 0.1408]], "relaxed_in": "r²SCAN+rVV10", "starting_structure": "a calculated one from the Alexandria database"}, "values": {"r²SCAN_gap_without_the_coupling_eV": 4.93, "r²SCAN_gap_with_the_coupling_eV": 4.91, "valence_top_at": "Γ", "conduction_bottom_at": "Γ", "valence_spin_splitting_meV": 0, "valence_spin_splitting_coefficient_α_eV_Å": 0, "conduction_spin_splitting_meV": 0, "conduction_spin_splitting_coefficient_α_eV_Å": 0}, "ground_state": {"method": "r²SCAN+rVV10", "program": "dft", "energy_above_hull_meV_per_atom": 32, "magnetic_order": "none"}, "notes_on_the_results": {"notes": ["Without the coupling, neither edge is a threefold level that lies clear of the other bands, so no split-off energy is given."]}, "run_times": {"this_property": ["r²SCAN single point, 2 runs (18 atoms): 18 s (32 k-points) and 22 s (75 k-points) on 4 vCPUs (Intel Xeon).", "r²SCAN single point with band energies (18 atoms, 32 k-points, bands at 28 k-points): 10 s on 16 vCPUs (Intel Xeon).", "r²SCAN single point with band energies (18 atoms, 32 k-points, bands at 3 k-points): 13 s on 4 vCPUs (Intel Xeon).", "r²SCAN+SOC single point with band energies (18 atoms, 32 k-points, with a search for the band edges over many further k-points): 34 s on 16 vCPUs (Intel Xeon).", "Together these used 15 vCPU-minutes."]}}